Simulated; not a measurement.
{"formula": "Ti2O(PO4)2·2H2O", "space_group": "P-1", "property": "effective masses", "method": {"name": "r²SCAN without spin–orbit coupling or phonons, as the bare bands' conductivity masses, averaged over each edge's carriers at 300 K", "program": "The DFT code and BoltzTraP2 26.3.1"}, "notes": ["A carrier's mass is the harmonic mean over directions.", "The distance to the next band is the least at one k-point, among the states within 0.1 eV of the edge.", "A density-of-states mass gives the effective density of states at 300 K, and can lie under the conductivity mass where a band isn't parabolic.", "Values are capped at 50 mₑ. A heavier mass is only rough, and the interpolation's noise can make it far too light.", "Coordinates of k are in the reciprocal axes of the conventional cell.", "The remaining notes are on the crystal's structure and ground state.", "In a wide-gap oxide of Ti, V, Nb, Ta, Mo or W, the gap in r²SCAN is typically 0 to 15% below the measured edge of absorption, by our tests."], "caution": "Some of these results are doubtful; see the notes after them.", "structure": {"cell": {"a": 5.166, "b": 8.725, "c": 9.787, "alpha": 73.41, "beta": 85.64, "gamma": 85.23}, "sites": [["Ti", "2i", 0.0541, 0.3721, 0.3058], ["Ti", "2i", 0.2658, 0.7629, 0.1608], ["H", "2i", 0.1462, 0.852, 0.4621], ["H", "2i", 0.2323, 0.6611, 0.9019], ["H", "2i", 0.4174, 0.5481, 0.8246], ["H", "2i", 0.3731, 0.7898, 0.5605], ["P", "2i", 0.2197, 0.172, 0.068], ["P", "2i", 0.2489, 0.3172, 0.6206], ["O", "2i", 0.0414, 0.7777, 1.0017], ["O", "2i", 0.031, 0.2176, 0.7083], ["O", "2i", 0.2031, 0.225, 0.206], ["O", "2i", 0.1883, 0.8224, 0.5616], ["O", "2i", 0.1912, 0.4952, 0.611], ["O", "2i", 0.2416, 0.5354, 0.2131], ["O", "2i", 0.2446, 0.6012, 0.8308], ["O", "2i", 0.2685, 0.2954, 0.4686], ["O", "2i", 0.2763, 0.9918, 0.1049], ["O", "2i", 0.4388, 0.2583, 0.9686], ["O", "2i", 0.4901, 0.7442, 0.3151]], "relaxed_in": "r²SCAN", "starting_structure": "a measured one from the Crystallography Open Database"}, "values": {"electron_mass_mₑ": 10, "electron_masses_by_direction_mₑ": {"at 16° from [1−11]": 5.5, "at 25° from [11−1]": 11, "at 4° from [011]": "over 50"}, "electron_density_of_states_mass_mₑ": 8.5, "effective_density_of_conduction_states_at_300_K_per_cm3": 6.3e+20, "conduction_bottom_at": "zone-boundary point k = (0, 0.5, 0)", "distance_to_the_next_conduction_band_eV": 0.01, "hole_mass_mₑ": 3.5, "hole_masses_by_direction_mₑ": {"at 15° from [1−11]": 2.1, "at 27° from [11−1]": 3.6, "at 10° from [011]": 9.8}, "hole_density_of_states_mass_mₑ": 3.6, "effective_density_of_valence_states_at_300_K_per_cm3": 1.7e+20, "valence_top_at": "zone-boundary point k = (0, 0.5, 0)", "distance_to_the_next_valence_band_eV": 0.09}, "ground_state": {"method": "r²SCAN", "program": "dft", "energy_above_hull_meV_per_atom": 0, "magnetic_order": "none"}, "notes_on_the_results": {"notes": ["Electrons, whose edge lies at the zone-boundary point k = (0, 0.5, 0): 5.48 mₑ at 16° from [1−11], 10.6 at 25° from [11−1] and 60 at 4° from [011], with a harmonic mean of 10.2. Their density-of-states mass, with all bands and valleys, is 8.54 mₑ. At the edge's own wavevector, the next band lies 0.09 eV higher. Among the states within 0.1 eV of the edge, that vertical distance falls to about 0.01 eV."], "on_the_method": {"known_error": "We have no test on bands as narrow as its electrons' and holes', whose masses depend strongly on the functional, and whose real carriers often hop as small polarons."}}, "run_times": {"this_property": ["r²SCAN single point with band energies, 5 runs (38 atoms, 24 k-points): from 22 s (bands at 71 k-points) to 50 s (bands at 320 k-points) on 16 vCPUs (AMD EPYC), summing to 2.9 min.", "BoltzTraP2, band interpolation and Boltzmann transport (38 atoms, 12 bands, 447 irreducible k-points): 8 s on 4 vCPUs (AMD EPYC).", "Together these used 47 vCPU-minutes."]}}